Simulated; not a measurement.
{"material": "RhSi on O-terminated diamond(001)", "family": "contacts to diamond", "design": {"semiconductor": "diamond", "face": "(001)", "contact": "RhSi", "termination": "O"}, "name": "RhSi on O-terminated diamond(001)", "semiconductor": "diamond", "semiconductor_face": "(001)", "contact": "RhSi", "contact_structure": "FeSi type", "contact_space_group": "P2_13", "spin": "none, so any magnetic order is left out", "terminating_element": "O", "segregated_element": null, "method": "Periodic cells of alternating semiconductor and contact, each with two interfaces and its own orientation of the contact, which takes the strain. The learned potential PET-MAD chose each cell's endings and arrangement. Our DFT code then relaxed all but the semiconductor's middle in r²SCAN (PAW, 480 eV). A barrier joins r²SCAN's Fermi level to the bulk's HSE06 band edges through the electrostatic potential in that middle, with spin–orbit coupling in the valence edge. It and the interface energy are means of the cell's two interfaces. The interface energy is against the bulk semiconductor and the strained contact, whose strain energy is the learned potential's, at the chemical potentials given, which are in the middle of any range that is left free, and against the pure element for any added atoms. That with no reservoir has each cell at the potentials that favour it least, of those that the two crystals allow. A relaxation has settled once its forces are under 0.12 eV/Å and the next step promises under 0.03 eV, or once they are under 0.35 eV/Å and two steps have gained under 0.03 eV.", "check_against_measurements": {"summary": "This method failed its comparison with measurements on such contacts. Against published hole barriers of 38 contacts on bare or terminated diamond, it was 0.62 eV off (root mean square), and 0.31 eV too high on average. The difference between two contacts or terminations was 0.66 eV off, which ties with the 0.67 eV of predicting none. Compounds and interface energies are unchecked. That comparison came before terminated faces were made to keep their order, and a rerun of most of those cases was no better. The calculated gap is 5.30 eV, against a measured 5.47 (as quoted by Baumann and Nemanich, Journal of Applied Physics 83, 2072, 1998). So these values are this method's, and aren't known to be a real contact's.", "properties": {}}, "notes": ["with one cell, the barrier is that of the arrangement found, and another search could give a different one", "the interface energy includes the added atoms' binding, against their own gas or crystal, so it can be negative", "every interface is clean and at 0 K; the search lets the outer 3 to 4 Å of each crystal mix, which for a reactive metal can take up most or all of the contact, as that may be only 11 Å thick", "the search is short and can miss the lowest arrangement, and the barriers have no image lowering or band bending", "the k-mesh is shifted to leave out the zone's centre, so states at a band's very edge aren't sampled; a negative barrier means that the Fermi level lies in the band, and its size is rough", "VASP supplied the band edges' small steps from the k-mesh to the true extrema, and the spin–orbit shift", "each face has one terminating atom for each of its outer atoms, and the search favoured arrangements that keep that layer on it under the contact"], "electron_barrier_eV": 2.38, "hole_barrier_eV": 2.92, "hse06_band_gap_eV": 5.3, "interface_energy_J_per_m2": -0.77, "interface_energy_with_no_reservoir_J_per_m2": -0.77, "values_are": "means over the cells", "cells_without_a_result": 0, "barrier_standard_error_eV": 0.6, "barrier_standard_error_is": "from the difference between a cell's two interfaces", "chemical_potentials_against_the_elements_eV": {"C": 0.0, "Rh": -0.81, "Si": -0.81}, "cells": [{"contact_face": "(110)", "contact_strains_percent": [-1.2, -6.9], "area_angstrom2": 57.1, "formula": "C180O18Rh34Si34", "electron_barrier_eV": 2.38, "hole_barrier_eV": 2.92, "interface_energy_J_per_m2": -0.77, "rough_electron_barriers_at_the_semiconductors_upper_and_lower_faces_from_the_field_in_its_middle_eV": [2.98, 1.78], "k_mesh": [4, 4, 1], "largest_force_eV_per_angstrom": 0.249, "relaxation_settled": true, "thickest_mixed_layer_angstrom": 0.0, "contact_atoms": 68, "contact_atoms_over_3.6_angstrom_from_the_semiconductors": 62, "structure_from_the_learned_potential": {"lattice_angstrom": [[-7.553, 0.0, 0.0], [-2.518, -7.553, 0.0], [2.119, 0.103, 37.012]], "species": ["Rh", "Rh", "Rh", "Rh", "Rh", "Rh", "Si", "Si", "Si", "Si", "Si", "Rh", "Rh", "Si", "O", "O", "O", "O", "O", "O", "O", "O", "O", "C", "C", "C", "C", "C", "C", "C", "C", "C", "C", "C", "C", "C", "C", "C", "C", "C", "C", "C", "C", "C", "C", "C", "C", "C", "C", "C", "C", "C", "C", "C", "C", "C", "C", "C", "C", "C", "C", "C", "C", "C", "C", "C", "C", "C", "C", "C", "C", "C", "C", "C", "C", "C", "C", "C", "C", "C", "C", "C", "C", "C", "C", "C", "C", "C", "C", "C", "C", "C", "C", "C", "C", "C", "C", "C", "C", "C", "C", "C", "C", "C", "C", "C", "C", "C", "C", "C", "C", "C", "C", "C", "C", "C", "C", "C", "C", "C", "C", "C", "C", "C", "C", "C", "C", "C", "C", "C", "C", "C", "C", "C", "C", "C", "C", "C", "C", "C", "C", "C", "C", "C", "C", "C", "C", "C", "C", "C", "C", "C", "C", "C", "C", "C", "C", "C", "C", "C", "C", "C", "C", "C", "C", "C", "C", "C", "C", "C", "C", "C", "C", "C", "C", "C", "C", "C", "C", "C", "C", "C", "C", "C", "C", "C", "C", "C", "C", "C", "C", "C", "C", "C", "C", "C", "C", "C", "C", "C", "C", "C", "C", "O", "O", "O", "O", "O", "O", "O", "O", "O", "Si", "Si", "Rh", "Rh", "Si", "Si", "Rh", "Rh", "Rh", "Rh", "Si", "Si", "Rh", "Rh", "Si", "Si", "Si", "Si", "Si", "Si", "Rh", "Rh", "Rh", "Rh", "Rh", "Rh", "Rh", "Rh", "Si", "Si", "Si", "Si", "Si", "Si", "Si", "Si", "Rh", "Rh", "Rh", "Rh", "Rh", "Rh", "Rh", "Rh", "Si", "Si", "Si", "Si", "Si", "Si", "Si", "Si", "Rh", "Rh"], "cartesian_positions_angstrom": [[-6.835, -5.513, -12.862], [-1.804, -1.744, -12.838], [-4.378, -0.768, -12.481], [-1.852, -4.537, -12.379], [-5.722, -3.137, -11.875], [-3.263, -6.921, -11.657], [-8.471, -6.75, -11.56], [-3.407, -2.897, -11.524], [-7.413, -1.599, -11.351], [-5.046, -5.387, -11.237], [-7.633, -4.209, -10.802], [-1.556, -2.523, -10.126], [-6.874, -6.182, -9.998], [-1.166, -0.157, -9.518], [-4.946, -7.524, -8.422], [-2.506, -7.564, -8.364], [-4.984, -0.024, -8.312], [-6.295, -5.07, -7.916], [-1.292, -2.499, -7.933], [-3.766, -5.063, -7.913], [-8.819, -5.074, -7.898], [-3.776, -2.463, -7.925], [-6.3, -2.463, -7.897], [-7.544, -7.544, -7.102], [-5.026, -2.5, -7.098], [-5.0, -5.041, -7.088], [-4.591, -7.543, -7.077], [-2.552, -2.509, -7.091], [-7.573, -5.043, -7.088], [-2.528, -5.047, -7.078], [-7.52, -2.509, -7.084], [-0.41, 0.0, -7.053], [-5.034, -3.766, -6.237], [-5.038, -1.248, -6.248], [-7.554, -6.295, -6.245], [-2.522, -3.776, -6.234], [-7.553, -3.779, -6.236], [-2.476, -1.254, -6.238], [-4.983, -6.29, -6.23], [-2.559, -6.295, -6.216], [-7.594, -1.26, -6.222], [-6.277, -6.306, -5.363], [-3.763, -1.238, -5.36], [-8.825, -6.313, -5.349], [-6.291, -3.773, -5.342], [-6.304, -1.241, -5.354], [-8.816, -3.78, -5.338], [-3.773, -3.77, -5.336], [-1.261, -1.29, -5.303], [-3.775, -6.262, -5.291], [-6.296, -2.51, -4.457], [-6.287, -5.038, -4.462], [-8.816, -7.554, -4.453], [-3.772, -2.506, -4.458], [-6.287, -7.548, -4.461], [-8.818, -5.043, -4.457], [-1.259, -0.003, -4.433], [-3.778, -5.021, -4.43], [-1.264, -2.524, -4.435], [-2.518, -5.036, -3.561], [-2.518, -2.518, -3.561], [-7.553, -5.036, -3.561], [-7.553, -2.518, -3.561], [-7.553, 0.0, -3.561], [-5.036, -5.036, -3.561], [-5.036, -2.518, -3.561], [-5.036, 0.0, -3.561], [-2.518, 0.0, -3.561], [-2.518, -3.777, -2.67], [-2.518, -1.259, -2.67], [-7.553, -3.777, -2.67], [-7.553, -1.259, -2.67], [-2.518, -6.294, -2.67], [-5.036, -3.777, -2.67], [-5.036, -1.259, -2.67], [-7.553, -6.294, -2.67], [-5.036, -6.294, -2.67], [-8.812, -6.294, -1.78], [-1.259, -3.777, -1.78], [-6.294, -6.294, -1.78], [-6.294, -3.777, -1.78], [-6.294, -1.259, -1.78], [-3.777, -6.294, -1.78], [-3.777, -3.777, -1.78], [-3.777, -1.259, -1.78], [-1.259, -1.259, -1.78], [-8.812, -5.036, -0.89], [-1.259, -2.518, -0.89], [-6.294, -5.036, -0.89], [-6.294, -2.518, -0.89], [-6.294, 0.0, -0.89], [-3.777, -5.036, -0.89], [-3.777, -2.518, -0.89], [-3.777, 0.0, -0.89], [-1.259, 0.0, -0.89], [-7.553, -7.553, 0.0], [-7.553, -5.036, 0.0], [-5.036, -7.553, 0.0], [-5.036, -5.036, 0.0], [-5.036, -2.518, 0.0], [-2.518, -7.553, 0.0], [-2.518, -5.036, 0.0], [-2.518, -2.518, 0.0], [-7.553, -2.518, 0.0], [-7.553, -6.294, 0.89], [-7.553, -3.777, 0.89], [-5.036, -6.294, 0.89], [-5.036, -3.777, 0.89], [-5.036, -1.259, 0.89], [-2.518, -6.294, 0.89], [-2.518, -3.777, 0.89], [-2.518, -1.259, 0.89], [-7.553, -1.259, 0.89], [-3.777, -1.259, 1.78], [-6.294, -6.294, 1.78], [-1.259, -1.259, 1.78], [-3.777, -6.294, 1.78], [-3.777, -3.777, 1.78], [-6.294, -1.259, 1.78], [-8.812, -6.294, 1.78], [-8.812, -3.777, 1.78], [-6.294, -3.777, 1.78], [-6.294, -7.553, 2.67], [-6.294, -5.036, 2.67], [-3.777, -7.553, 2.67], [-3.777, -5.036, 2.67], [-3.777, -2.518, 2.67], [-8.812, -7.553, 2.67], [-8.812, -5.036, 2.67], [-1.259, -2.518, 2.67], [-6.294, -2.518, 2.67], [-2.518, -2.518, 3.561], [-2.518, 0.0, 3.561], [-7.553, -2.518, 3.561], [-2.518, -7.553, 3.561], [-2.518, -5.036, 3.561], [-5.036, -2.518, 3.561], [-7.553, -7.553, 3.561], [-7.553, -5.036, 3.561], [-5.036, -5.036, 3.561], [-2.519, -3.776, 4.451], [-7.551, -3.776, 4.449], [-5.036, -3.776, 4.448], [-2.518, -6.297, 4.449], [-5.039, -6.296, 4.45], [-5.034, -1.26, 4.448], [-7.551, -6.292, 4.45], [-2.522, -1.259, 4.45], [-7.556, -1.257, 4.448], [-6.285, -3.781, 5.343], [-1.259, -3.776, 5.332], [-3.785, -6.292, 5.337], [-6.287, -1.26, 5.334], [-8.807, -6.298, 5.333], [-1.267, -1.256, 5.332], [-6.292, -6.296, 5.348], [-3.787, -3.773, 5.342], [-3.782, -1.254, 5.347], [-8.81, -5.039, 6.21], [-1.263, -2.516, 6.211], [-6.285, -2.522, 6.225], [-3.787, -7.55, 6.222], [-6.282, -0.002, 6.225], [-3.789, -5.029, 6.228], [-6.29, -5.043, 6.243], [-6.294, -7.551, 6.248], [-3.787, -2.51, 6.241], [-2.528, -5.028, 7.078], [-7.551, -2.524, 7.072], [-7.552, -0.004, 7.074], [-7.557, -5.055, 7.103], [-2.527, -2.503, 7.112], [-5.042, -7.543, 7.14], [-5.028, -0.011, 7.146], [-5.04, -2.513, 7.158], [-5.032, -5.032, 7.157], [-2.505, -6.276, 7.936], [-7.538, -1.28, 7.938], [-7.569, -3.794, 7.949], [-2.52, -3.77, 7.967], [-2.507, -1.233, 8.02], [-7.568, -6.313, 8.024], [-5.027, -6.292, 8.056], [-5.048, -3.768, 8.066], [-5.046, -1.261, 8.073], [-1.268, -3.783, 8.808], [-1.203, -1.239, 8.823], [-8.86, -6.312, 8.863], [-6.378, -3.78, 8.898], [-6.347, -1.276, 8.919], [-3.738, -6.302, 8.92], [-3.767, -3.775, 8.96], [-6.304, -6.278, 8.958], [-3.759, -1.255, 8.974], [-1.248, -2.505, 9.623], [-3.514, -5.05, 9.638], [-8.804, -5.046, 9.679], [-6.716, -0.016, 9.728], [-0.806, -0.01, 9.721], [-6.284, -7.529, 9.795], [-6.464, -2.543, 9.796], [-6.439, -5.001, 9.839], [-3.573, -2.507, 9.909], [-2.298, -2.467, 10.476], [-7.73, -2.507, 10.466], [-2.485, -5.06, 10.501], [-7.72, -5.082, 10.534], [-5.552, -4.772, 10.878], [-6.257, -7.485, 10.993], [-6.3, -0.037, 11.045], [-1.164, -0.033, 11.058], [-4.207, -2.524, 11.126], [-5.684, -3.104, 11.437], [-7.486, -0.248, 12.232], [-7.124, -2.586, 13.172], [-4.596, -6.694, 13.272], [-7.84, -4.975, 13.304], [-2.872, -1.319, 13.346], [-2.045, -3.455, 13.903], [-7.099, -7.207, 13.928], [-2.092, -6.33, 14.126], [-4.632, -2.547, 14.25], [-3.81, -4.809, 14.61], [-6.298, -0.996, 14.754], [-6.143, -4.784, 14.968], [-1.073, -1.058, 15.033], [-5.363, -6.998, 15.517], [-7.912, -3.264, 15.549], [-2.911, -2.407, 15.978], [-7.934, -6.164, 15.965], [-5.416, -3.182, 16.568], [-2.906, -6.964, 16.576], [-4.648, -0.839, 16.635], [-2.155, -4.67, 16.573], [-7.149, -1.632, 17.363], [-4.657, -5.407, 17.339], [-2.141, -0.705, 17.688], [-7.196, -4.475, 17.675], [-3.671, -2.964, 18.327], [-8.722, -6.726, 18.337], [-1.318, -2.954, 18.355], [-6.359, -6.73, 18.349], [-2.904, -5.18, 18.98], [-5.407, -1.398, 18.992], [-0.393, -0.518, 19.454], [-5.432, -4.294, 19.445], [-2.912, -1.326, 20.004], [-7.959, -5.098, 19.998], [-4.662, -6.537, 20.077], [-7.176, -2.764, 20.08], [-7.172, -7.301, 20.709], [-2.141, -3.526, 20.724], [-2.151, -6.377, 21.071], [-4.668, -2.611, 21.095], [-1.183, -1.075, 21.794], [-6.238, -4.847, 21.782], [-6.386, -1.055, 21.762], [-3.864, -4.866, 21.794], [-7.984, -3.298, 22.476], [-5.441, -7.07, 22.453], [-7.933, -6.171, 22.923], [-2.913, -2.418, 22.891], [-2.959, -7.036, 23.576], [-5.51, -3.218, 23.459], [-2.171, -4.755, 23.454], [-4.72, -0.867, 23.426]]}, "structure_relaxed_in_r2scan": {"lattice_angstrom": [[-7.553, 0.0, 0.0], [-2.518, -7.553, 0.0], [2.074, 0.101, 37.158]], "species": ["Rh", "Rh", "Rh", "Rh", "Rh", "Rh", "Si", "Si", "Si", "Si", "Si", "Rh", "Rh", "Si", "O", "O", "O", "O", "O", "O", "O", "O", "O", "C", "C", "C", "C", "C", "C", "C", "C", "C", "C", "C", "C", "C", "C", "C", "C", "C", "C", "C", "C", "C", "C", "C", "C", "C", "C", "C", "C", "C", "C", "C", "C", "C", "C", "C", "C", "C", "C", "C", "C", "C", "C", "C", "C", "C", "C", "C", "C", "C", "C", "C", "C", "C", "C", "C", "C", "C", "C", "C", "C", "C", "C", "C", "C", "C", "C", "C", "C", "C", "C", "C", "C", "C", "C", "C", "C", "C", "C", "C", "C", "C", "C", "C", "C", "C", "C", "C", "C", "C", "C", "C", "C", "C", "C", "C", "C", "C", "C", "C", "C", "C", "C", "C", "C", "C", "C", "C", "C", "C", "C", "C", "C", "C", "C", "C", "C", "C", "C", "C", "C", "C", "C", "C", "C", "C", "C", "C", "C", "C", "C", "C", "C", "C", "C", "C", "C", "C", "C", "C", "C", "C", "C", "C", "C", "C", "C", "C", "C", "C", "C", "C", "C", "C", "C", "C", "C", "C", "C", "C", "C", "C", "C", "C", "C", "C", "C", "C", "C", "C", "C", "C", "C", "C", "C", "C", "C", "C", "C", "C", "C", "O", "O", "O", "O", "O", "O", "O", "O", "O", "Si", "Si", "Rh", "Rh", "Si", "Si", "Rh", "Rh", "Rh", "Rh", "Si", "Si", "Rh", "Rh", "Si", "Si", "Si", "Si", "Si", "Si", "Rh", "Rh", "Rh", "Rh", "Rh", "Rh", "Rh", "Rh", "Si", "Si", "Si", "Si", "Si", "Si", "Si", "Si", "Rh", "Rh", "Rh", "Rh", "Rh", "Rh", "Rh", "Rh", "Si", "Si", "Si", "Si", "Si", "Si", "Si", "Si", "Rh", "Rh"], "cartesian_positions_angstrom": [[-6.828, -5.513, -12.92], [-1.77, -1.756, -12.904], [-4.343, -0.753, -12.546], [-1.836, -4.518, -12.42], [-5.694, -3.126, -11.867], [-3.249, -6.925, -11.704], [-8.462, -6.747, -11.69], [-3.388, -2.859, -11.57], [-7.357, -1.572, -11.392], [-4.987, -5.34, -11.3], [-7.596, -4.29, -10.85], [-1.484, -2.528, -10.223], [-6.771, -6.302, -10.151], [-1.181, -0.208, -9.592], [-4.956, -7.531, -8.416], [-2.536, -7.554, -8.371], [-5.014, 0.006, -8.329], [-6.291, -5.074, -7.912], [-1.28, -2.51, -7.919], [-3.775, -5.05, -7.919], [-8.818, -5.089, -7.899], [-3.771, -2.468, -7.909], [-6.302, -2.478, -7.904], [-7.546, -7.545, -7.117], [-5.029, -2.502, -7.097], [-5.012, -5.047, -7.092], [-4.597, -7.553, -7.094], [-2.541, -2.509, -7.087], [-7.564, -5.048, -7.089], [-2.528, -5.052, -7.09], [-7.525, -2.509, -7.089], [-0.418, -0.003, -7.075], [-5.033, -3.774, -6.242], [-5.04, -1.248, -6.25], [-7.552, -6.301, -6.244], [-2.524, -3.778, -6.236], [-7.553, -3.778, -6.241], [-2.478, -1.256, -6.237], [-4.989, -6.3, -6.237], [-2.556, -6.3, -6.225], [-7.598, -1.259, -6.226], [-6.279, -6.309, -5.358], [-3.766, -1.238, -5.362], [-8.821, -6.312, -5.352], [-6.293, -3.78, -5.346], [-6.308, -1.242, -5.355], [-8.814, -3.78, -5.341], [-3.777, -3.772, -5.337], [-1.263, -1.289, -5.303], [-3.777, -6.266, -5.3], [-6.296, -2.514, -4.46], [-6.288, -5.041, -4.458], [-8.814, -7.554, -4.454], [-3.776, -2.507, -4.458], [-6.293, -7.553, -4.456], [-8.814, -5.042, -4.456], [-1.259, -0.0, -4.435], [-3.779, -5.025, -4.433], [-1.26, -2.528, -4.435], [-2.518, -5.036, -3.561], [-2.518, -2.518, -3.561], [-7.553, -5.036, -3.561], [-7.553, -2.518, -3.561], [-7.553, 0.0, -3.561], [-5.036, -5.036, -3.561], [-5.036, -2.518, -3.561], [-5.036, 0.0, -3.561], [-2.518, 0.0, -3.561], [-2.518, -3.777, -2.67], [-2.518, -1.259, -2.67], [-7.553, -3.777, -2.67], [-7.553, -1.259, -2.67], [-2.518, -6.294, -2.67], [-5.036, -3.777, -2.67], [-5.036, -1.259, -2.67], [-7.553, -6.294, -2.67], [-5.036, -6.294, -2.67], [-8.812, -6.294, -1.78], [-1.259, -3.777, -1.78], [-6.294, -6.294, -1.78], [-6.294, -3.777, -1.78], [-6.294, -1.259, -1.78], [-3.777, -6.294, -1.78], [-3.777, -3.777, -1.78], [-3.777, -1.259, -1.78], [-1.259, -1.259, -1.78], [-8.812, -5.036, -0.89], [-1.259, -2.518, -0.89], [-6.294, -5.036, -0.89], [-6.294, -2.518, -0.89], [-6.294, 0.0, -0.89], [-3.777, -5.036, -0.89], [-3.777, -2.518, -0.89], [-3.777, 0.0, -0.89], [-1.259, 0.0, -0.89], [-7.553, -7.553, 0.0], [-7.553, -5.036, 0.0], [-5.036, -7.553, 0.0], [-5.036, -5.036, 0.0], [-5.036, -2.518, 0.0], [-2.518, -7.553, 0.0], [-2.518, -5.036, 0.0], [-2.518, -2.518, 0.0], [-7.553, -2.518, 0.0], [-7.553, -6.294, 0.89], [-7.553, -3.777, 0.89], [-5.036, -6.294, 0.89], [-5.036, -3.777, 0.89], [-5.036, -1.259, 0.89], [-2.518, -6.294, 0.89], [-2.518, -3.777, 0.89], [-2.518, -1.259, 0.89], [-7.553, -1.259, 0.89], [-3.777, -1.259, 1.78], [-6.294, -6.294, 1.78], [-1.259, -1.259, 1.78], [-3.777, -6.294, 1.78], [-3.777, -3.777, 1.78], [-6.294, -1.259, 1.78], [-8.812, -6.294, 1.78], [-8.812, -3.777, 1.78], [-6.294, -3.777, 1.78], [-6.294, -7.553, 2.67], [-6.294, -5.036, 2.67], [-3.777, -7.553, 2.67], [-3.777, -5.036, 2.67], [-3.777, -2.518, 2.67], [-8.812, -7.553, 2.67], [-8.812, -5.036, 2.67], [-1.259, -2.518, 2.67], [-6.294, -2.518, 2.67], [-2.518, -2.518, 3.561], [-2.518, 0.0, 3.561], [-7.553, -2.518, 3.561], [-2.518, -7.553, 3.561], [-2.518, -5.036, 3.561], [-5.036, -2.518, 3.561], [-7.553, -7.553, 3.561], [-7.553, -5.036, 3.561], [-5.036, -5.036, 3.561], [-2.522, -3.778, 4.451], [-7.551, -3.777, 4.45], [-5.038, -3.776, 4.446], [-2.516, -6.294, 4.448], [-5.04, -6.296, 4.448], [-5.032, -1.258, 4.449], [-7.55, -6.294, 4.45], [-2.523, -1.258, 4.452], [-7.555, -1.259, 4.449], [-6.285, -3.778, 5.345], [-1.26, -3.778, 5.331], [-3.785, -6.293, 5.336], [-6.284, -1.26, 5.338], [-8.806, -6.297, 5.335], [-1.266, -1.257, 5.337], [-6.292, -6.299, 5.349], [-3.789, -3.77, 5.346], [-3.782, -1.256, 5.352], [-8.814, -5.037, 6.211], [-1.264, -2.519, 6.211], [-6.286, -2.522, 6.228], [-3.786, -7.548, 6.223], [-6.281, -0.002, 6.225], [-3.791, -5.031, 6.228], [-6.288, -5.043, 6.241], [-6.298, -7.553, 6.248], [-3.787, -2.509, 6.247], [-2.528, -5.027, 7.083], [-7.551, -2.529, 7.075], [-7.547, -0.003, 7.072], [-7.558, -5.054, 7.109], [-2.522, -2.497, 7.111], [-5.044, -7.537, 7.14], [-5.028, -0.01, 7.152], [-5.042, -2.519, 7.168], [-5.033, -5.033, 7.165], [-2.512, -6.284, 7.934], [-7.542, -1.28, 7.929], [-7.567, -3.791, 7.954], [-2.525, -3.762, 7.969], [-2.508, -1.228, 8.019], [-7.563, -6.312, 8.034], [-5.022, -6.289, 8.064], [-5.045, -3.776, 8.078], [-5.039, -1.262, 8.076], [-1.27, -3.784, 8.811], [-1.203, -1.239, 8.828], [-8.865, -6.311, 8.864], [-6.377, -3.772, 8.908], [-6.348, -1.277, 8.916], [-3.719, -6.294, 8.919], [-3.749, -3.786, 8.966], [-6.294, -6.272, 8.968], [-3.754, -1.259, 8.98], [-1.238, -2.505, 9.634], [-3.557, -5.054, 9.708], [-8.841, -5.046, 9.698], [-6.718, -0.014, 9.729], [-0.809, -0.012, 9.733], [-6.273, -7.529, 9.802], [-6.466, -2.537, 9.796], [-6.452, -4.992, 9.858], [-3.567, -2.515, 9.912], [-2.291, -2.463, 10.479], [-7.722, -2.502, 10.474], [-2.454, -5.05, 10.525], [-7.738, -5.086, 10.524], [-5.608, -4.756, 10.923], [-6.242, -7.481, 10.996], [-6.31, -0.044, 11.036], [-1.178, -0.046, 11.059], [-4.211, -2.524, 11.108], [-5.686, -3.079, 11.477], [-7.495, -0.275, 12.254], [-7.164, -2.528, 13.164], [-4.62, -6.733, 13.298], [-7.867, -4.986, 13.331], [-2.877, -1.364, 13.353], [-2.045, -3.471, 13.987], [-7.108, -7.189, 14.027], [-2.113, -6.339, 14.144], [-4.661, -2.526, 14.307], [-3.829, -4.822, 14.638], [-6.31, -0.999, 14.829], [-6.157, -4.77, 14.962], [-1.099, -1.043, 15.051], [-5.365, -6.992, 15.586], [-7.919, -3.264, 15.618], [-2.939, -2.407, 16.032], [-7.931, -6.164, 16.035], [-5.416, -3.187, 16.615], [-2.916, -6.967, 16.633], [-4.659, -0.846, 16.712], [-2.161, -4.678, 16.615], [-7.17, -1.628, 17.368], [-4.675, -5.403, 17.336], [-2.154, -0.708, 17.748], [-7.197, -4.476, 17.734], [-3.674, -2.976, 18.366], [-8.729, -6.723, 18.383], [-1.318, -2.954, 18.419], [-6.358, -6.721, 18.423], [-2.922, -5.187, 19.037], [-5.422, -1.415, 19.052], [-0.395, -0.509, 19.517], [-5.426, -4.28, 19.512], [-2.938, -1.329, 20.076], [-7.977, -5.097, 20.077], [-4.68, -6.53, 20.143], [-7.181, -2.756, 20.149], [-7.203, -7.305, 20.752], [-2.164, -3.529, 20.75], [-2.176, -6.373, 21.186], [-4.682, -2.606, 21.24], [-1.2, -1.1, 21.858], [-6.237, -4.863, 21.865], [-6.399, -1.05, 21.846], [-3.866, -4.84, 21.865], [-8.002, -3.331, 22.534], [-5.464, -7.097, 22.51], [-7.956, -6.159, 22.974], [-2.914, -2.417, 23.006], [-2.972, -7.043, 23.583], [-5.518, -3.227, 23.552], [-2.202, -4.743, 23.574], [-4.756, -0.853, 23.552]]}}], "run_times": ["structure search with the learned potential PET-MAD (266 atoms): 2,982 s on 16 vCPUs (AMD EPYC).", "r²SCAN relaxation in our DFT code (266 atoms): 267 s on 16 vCPUs (AMD EPYC).", "r²SCAN single point in our DFT code (266 atoms): 1,459 s on 16 vCPUs (AMD EPYC)."]}